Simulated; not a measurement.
{"formula": "Pt3Tl2", "space_group": "P6_3/mmc", "property": "Bader charges", "method": {"name": "r²SCAN, with Bader's analysis of the density", "program": "our DFT code", "known_error": "In our tests on over 100 crystals, our DFT code's and VASP's mean charges of an element differed by 0.01 e in the median, and by about 0.3 e at most, in perchlorates, where our DFT code's match a calculation with all the electrons."}, "notes": ["Sites are numbered by element in the order of the structure's list, and are given only where an element's atoms differ by 0.05 e or more.", "A Bader charge is not an oxidation state: in a salt it's usually smaller, and in an alloy it also counts how the atoms share the space.", "Our own script averages the atoms' charges, and gives any maximum of the density on a bond between two like atoms of a non-metal or metalloid to those atoms.", "Electrons between the atoms, as in an electride, count as an atom's unless the density has a maximum there.", "The values leave out spin–orbit coupling."], "values": {"mean_charges_e": {"Pt": -0.36, "Tl": 0.55}, "charges_of_unlike_sites_e": {"Tl1": 0.53, "Tl2": 0.5, "Tl3": 0.58}, "mean_basin_volumes_Å3": {"Pt": 18.7, "Tl": 21.1}}, "structure": {"cell": {"a": 5.688, "c": 14.02}, "sites": [["Pt", "12k", 0.166, 0.332, 0.0866], ["Tl", "2b", 0, 0, 0.25], ["Tl", "2c", "1/3", "2/3", 0.25], ["Tl", "4f", "1/3", "2/3", 0.592]], "relaxed_in": "r²SCAN", "starting_structure": "a measured one from the Crystallography Open Database"}, "ground_state": {"method": "r²SCAN", "program": "our DFT code", "energy_above_hull_meV_per_atom": 0, "magnetic_order": "none"}, "run_times": {"this_property": ["Our DFT code, r²SCAN single point with Bader charges (20 atoms, 324 k-points): 20 s on 16 vCPUs (AMD EPYC)."]}}